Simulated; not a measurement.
{"property": "formation energy and charge levels of a defect in a 2D semiconductor or insulator", "host": "monolayer PtSe₂ (1T)", "formula": "PtSe2", "defect": "Si on a site of Pt", "symbol": "Si_Pt", "series": ["Atoms on a site of Pt, in monolayer PtSe₂, with what is put in changing", "Monolayers with Si on the site of a cation, with the host changing"], "method": "Plane-wave PAW DFT in our DFT code, on a free-standing monolayer that repeats only in its plane, with no symmetry and no vibrations. r²SCAN+rVV10 made 49 rough relaxations in a cell of 36 sites at one k-point, from different sites, remade bonds, random moves and net spins, and from the lowest neutral shapes among 120 relaxations in a learned potential. The search had no starts from the learned potential PET-MAD. In 3,051 other cases its starts gave a neutral form over 0.1 eV (4% of a typical gap) below the other first starts' in 1.0%, and such a form of another defect in 2.4%. That test covered only neutral states. r²SCAN+rVV10 relaxed the lowest few at each charge in the main cell of 75 sites at Γ, and HSE06, which has no dispersion here, relaxed the lowest few of those, and each charge's shape at the next. r²SCAN+rVV10 also tried HSE06's lowest. rev-vdW-DF2 relaxed only r²SCAN+rVV10's lowest, or failing that HSE06's. Each of these three functionals has its own lattice, which is held. Forces were brought under 0.025 eV/Å. The charges from −2 to +2 were tried. The screened hybrid is a single point on HSE06's structure. It is r²SCAN with a share of exact exchange that follows the sheet's calculated screening, from 6% at short range to 100% at long range. Spin–orbit coupling is only in the values that name it, which are single points with any moment along the normal. Each listed charge's lowest state in the main cell was tested by our DFT code's search for lower electronic states. A charged cell is corrected to a lone defect by our own form of the dielectric-slab correction (after Komsa and others, Phys. Rev. X 4, 031044), with r²SCAN+rVV10's static polarisabilities and the far atoms' potentials.", "lab_check_and_known_error": "This kind missed its lab check for levels, sites and ionisation energies, and passed it for the type of doping. The levels were measured by tunnelling in Mo and W dichalcogenides on substrates, while these sheets are free, and are themselves uncertain by 0.1 to 0.35 eV. With spin–orbit shifts added, HSE06's one-electron levels missed 21 measured depths by 0.30 eV on average (14% of the gap, against a mark of 10%), mostly by being shallower, and ordered 87% of clearly different pairs rightly. Its charge transition levels missed 12 by 0.29 eV (15%), the screened hybrid's by 0.27 (14%), and both ordered only 55% rightly. HSE06 had the measured type of doping in 24 of 26 cases, and the site, shape or spin in 10 of 14, some of them measured on thicker crystals, and two hosts' ionisation energies missed by 3% on average. Before doubtful measurements were set aside those were 25 of 29, 10 of 15 and, for three hosts, 6%. No formation energy was checked against a measurement. In r²SCAN+rVV10, and mostly in Mo and W dichalcogenides, a cell about twice as large moved formation energies and levels by 0.02 eV on average (under 1% of the mean energy or gap), though a shallow carrier's can move by 0.2. In that functional VASP repeated 49 formation energies to 0.02 eV on average (0.7% of their mean size), and 99 levels to under 0.01 eV (0.3% of the gap). In 59 cases from across this kind, a search with three times the starts found an HSE06 state that was over 0.1 eV lower (4% of a typical gap) at 10 of 195 charges, by up to 0.85 eV, though at none in a Mo or W dichalcogenide.", "definitions": "A defect counts as named while its guests stay near their sites and no other atom leaves its own by most of a bond. Other defects of the same atoms, such as swaps, weren't searched in full. Charge transition levels are thermodynamic, between the lowest shapes and spins found at each charge, and include the weakly screened energy of charging a sheet in vacuum. Of the band gaps, only the screened hybrid's and G₀W₀'s have that energy too, so a level just beyond another method's edge (a negative depth) can be inside a free sheet's gap. The screened hybrid's depths can be a few tenths of an eV too large, as its gap is mostly wider than G₀W₀'s and lacks spin–orbit coupling. A substrate or a dielectric would narrow the gap, and make donors and acceptors shallower. A carrier spreads over the cell if its mean weight on the outer half of the atoms is over 60% of that on all. A charge that is only such a carrier isn't counted, and a method that doesn't hold a charge has no value for its levels. A defect that is positive at mid-gap acts as a donor, and one that is negative as an acceptor, while a neutral one may still be a deep trap. There two charges are given where a level lies within 0.1 eV, and a neutral defect's spread carrier counts as given up. The screening length is 2π times the in-plane polarisability. One-electron levels are Kohn–Sham eigenvalues above that method's valence band, aligned by the far atoms with no charge correction. They're among the ten bands on either side of the last filled one, less those that spread over the cell. Without spin or spin–orbit coupling each holds two electrons. HSE06's solid reservoirs have r²SCAN+rVV10's cells, which are scaled to its own minimum unless they hold layers, chains or molecules. In a limit that is rich in one of the host's elements, the monolayer sets the other's, and no further compound is considered. A method in which the monolayer is unstable against its elements has no such limits. Heights count from the bent sheet, and nearest atoms are in Å from the defect's middle, with z along the normal. Moments are Hirshfeld's. A small v is a vacancy.", "notes": ["HSE06 suits metals poorly, so its formation energies that rest on metallic Pt are less sure, though the levels don't rest on that. In HSE06, r²SCAN+rVV10 and rev-vdW-DF2 that metal has a cohesion of about 4.9, 6.1 and 5.9 eV an atom.", "At the charge +2, r²SCAN+rVV10 didn't hold a further hole at the defect.", "At the charge +1, r²SCAN+rVV10 didn't hold a further hole at the defect.", "At the charge -2, r²SCAN+rVV10 didn't hold a further electron at the defect."], "host_values": {"lattice_constants_Å": {"HSE06": [3.692], "r²SCAN+rVV10": [3.684], "rev-vdW-DF2": [3.719]}, "bonds_in_HSE06_Å": {"Pt–Se": [2.5]}, "band_gap_eV": {"HSE06": 1.98, "screened hybrid": 2.47, "r²SCAN+rVV10": 1.57, "rev-vdW-DF2": 1.3, "r²SCAN+rVV10 with spin–orbit coupling": 1.4, "G₀W₀ from r²SCAN, on HSE06's structure": 2.35}, "valence_band_from_the_vacuum_eV": {"HSE06": -6.13, "screened hybrid": -6.44, "r²SCAN+rVV10": -5.95, "rev-vdW-DF2": -5.86, "r²SCAN+rVV10 with spin–orbit coupling": -5.75}, "static_screening_length_in_r²SCAN+rVV10_Å": 45.9, "formation_energy_eV_per_formula_unit": {"HSE06": -1.55, "r²SCAN+rVV10": -1.06, "rev-vdW-DF2": -0.88}}, "formation_energy_when_neutral_eV": {"from diamond-structure Si and fcc Pt": {"HSE06": -0.19, "r²SCAN+rVV10": -0.5, "rev-vdW-DF2": -0.45}, "on the two limits": "They are lower bounds, since a guest's own compounds with the host's elements may form first, which can raise them by several eV.", "Pt-rich, with Si from diamond-structure Si": {"HSE06": -0.19, "r²SCAN+rVV10": -0.5, "rev-vdW-DF2": -0.45}, "Se-rich, with Si from diamond-structure Si": {"HSE06": -1.74, "r²SCAN+rVV10": -1.56, "rev-vdW-DF2": -1.33}}, "charge_with_the_Fermi_level_at_mid_gap": {"HSE06": "0", "screened hybrid": "0", "r²SCAN+rVV10": "0", "rev-vdW-DF2": "0"}, "charges_stable_within_the_gap": {"HSE06": [0], "screened hybrid": [0]}, "charge_transition_levels": [{"transition": "(0/-1)", "caution": "Some of these results are doubtful; see the notes after them.", "from_the_vacuum_eV": {"HSE06": -3.88, "screened hybrid": -3.96}, "above_the_valence_band_eV": {"HSE06": 2.26, "screened hybrid": 2.48}, "below_the_conduction_band_eV": {"HSE06": -0.28, "screened hybrid": 0.0}, "notes_on_the_results": {"caution": ["The defect overlaps its images, so this value depends on the cell's size."]}}], "agreement_of_the_methods": "HSE06, r²SCAN+rVV10 and rev-vdW-DF2 agree on the sign of the formation energy from the elements, and span 0.31 eV, or 62% of the largest. HSE06, screened hybrid, r²SCAN+rVV10 and rev-vdW-DF2 agree on its charge at mid-gap. From the vacuum, the 2 functionals' (0/-1) levels span 0.08 eV, or 4% of HSE06's gap.", "states": [{"charge": 0, "method": "HSE06", "net_spin_μB": 0, "structure": "One Si lies on a site of Pt, with 6 Se at 2.48 Å.", "Bader_charges_e": ["Si +1.83"], "one_electron_levels_in_the_gap_eV": {"HSE06": [], "r²SCAN+rVV10 with spin–orbit coupling": []}, "nearest_atoms": ["Si 0.00 0.00 0.00", "Se -1.81 1.05 -1.33", "Se 1.81 1.05 -1.33", "Se 1.81 -1.05 1.33", "Se 0.00 -2.09 -1.33", "Se 0.00 2.09 1.33", "Se -1.81 -1.05 1.33", "Pt 1.82 -3.16 0.00", "Pt 3.65 0.00 0.00", "Pt -1.83 3.16 0.00", "Pt 1.82 3.16 0.00", "Pt -1.83 -3.16 0.00", "Pt -3.65 0.00 0.00"]}, {"charge": -1, "method": "HSE06", "net_spin_μB": 1, "structure": "One Si lies on a site of Pt, with 6 Se at 2.43, 2.48 (×4) and 2.50 Å.", "largest_moments_μB": ["Pt 0.24", "Se 0.11", "Se 0.11"], "Bader_charges_e": ["Si +1.87"], "one_electron_levels_in_the_gap_eV": {"HSE06": ["1.66: up, filled, 63% on Se, 36% on Pt"]}, "charge_correction_eV": 0.74, "nearest_atoms": ["Si 0.00 0.00 -0.03", "Se 1.78 0.94 -1.38", "Se -0.01 2.08 1.31", "Se -1.83 -1.05 1.31", "Se -0.01 -2.10 -1.33", "Se 1.79 -1.05 1.33", "Se -1.83 1.05 -1.34", "Pt 3.62 0.00 0.00", "Pt 1.80 -3.17 0.00", "Pt 1.81 3.16 0.01", "Pt -3.67 0.00 -0.01", "Pt -1.84 3.16 -0.01", "Pt -1.85 -3.17 0.00"]}], "run_times": ["r²SCAN+rVV10 single point in our DFT code (36 atoms): 16 s on 4 vCPUs (AMD EPYC).", "r²SCAN+rVV10 rough relaxations of the search, up to eight in turn, in our DFT code, 13 runs (36 atoms): 33 to 545 s each on 4 vCPUs (AMD EPYC 9755).", "relaxations with a learned potential, and not DFT (36 atoms): 2 s on one shared H100.", "r²SCAN+rVV10 single point in our DFT code, 3 runs (75 atoms): 33 to 60 s each on 16 vCPUs (AMD EPYC, AMD EPYC 9755).", "r²SCAN+rVV10 relaxation in our DFT code, 7 runs (75 atoms): 73 to 244 s each on 16 vCPUs (AMD EPYC 9755, Intel Xeon 6975P-C, Intel Xeon Platinum 8488C).", "HSE06 single point in our DFT code (75 atoms): 15 s on one H200.", "HSE06 relaxation in our DFT code, 2 runs (75 atoms): 10 to 26 s each on one H100.", "HSE06 search for a lower electronic state in our DFT code, 2 runs (75 atoms): 33 to 36 s each on one H100.", "r²SCAN+rVV10 search for a lower electronic state in our DFT code (75 atoms): 325 s on 16 vCPUs (Intel Xeon Platinum 8488C).", "screened hybrid single point in our DFT code (75 atoms): 23 s on one H200.", "screened hybrid single point with a search for a lower electronic state in our DFT code, 2 runs (75 atoms): 48 to 89 s each on one H100.", "rev-vdW-DF2 single point in our DFT code (75 atoms): 21 s on 16 vCPUs (AMD EPYC).", "rev-vdW-DF2 relaxation with a search for a lower electronic state in our DFT code, 2 runs (75 atoms): 59 to 294 s each on 16 vCPUs (AMD EPYC 9755, Intel Xeon 6975P-C).", "r²SCAN+rVV10 spin–orbit single point in our DFT code (75 atoms): 12 s on one H100.", "r²SCAN+rVV10 spin–orbit single point with a search for a lower electronic state in our DFT code (75 atoms): 18 s on one H100."]}